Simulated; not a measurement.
{"formula": "ZrPd6Zn5", "space_group": "Cmmm", "property": "optical response and colour of a metal", "method": {"name": "r²SCAN", "program": "dft", "known_error": "In our tests on 21 metals, its reflectance near 633 nm missed the measured one by 4 percentage points in the median, but by 19 to 28 in copper, TiN and AuAl₂, and in an earlier test by 38 in VN."}, "notes": ["The spectrum is that of independent particles, without local fields or spin–orbit coupling. The free electrons' damping isn't calculated, but taken as 0.1 eV. The transitions between bands are smeared by 0.1 eV, and their lifetimes, which would smooth peaks and dips, are left out.", "A reflectance is a flat surface's at normal incidence, and the colour is that of its mirror reflection in daylight. They and ε are means over polarisations. The film is free-standing and has that mean ε, and the sunlight is AM1.5G. The sphere is far smaller than the wavelength, and a value for a range is a mean over photon energy. The dip is the lowest clear local minimum from 390 to 750 nm, and its place is only rough.", "The lowest plasmon is taken as the first energy at which ε₁ rises through zero with an ε₂ under 2, or under 5 if that zero is sharp. The strongest peak of energy loss can lie far higher. Over 8 eV ε₁ often grazes zero, so the plasmon can be many eV wide, and another zero could have counted. Its energy hasn't been tested against measurement."], "structure": {"cell": {"a": 4.088, "b": 12.169, "c": 7.087}, "sites": [["Zr", "2a", 0, 0, 0], ["Pd", "4l", 0, 0.5, 0.2581], ["Pd", "8n", 0, 0.1691, 0.2586], ["Zn", "2d", 0, 0, 0.5], ["Zn", "4i", 0, 0.3268, 0], ["Zn", "4j", 0, 0.3371, 0.5]], "relaxed_in": "r²SCAN", "starting_structure": "a calculated one from the Alexandria database"}, "values": {"unscreened_plasma_energy_of_free_electrons_eV": 4.29, "least_unscreened_plasma_energy_over_polarisations_eV": 2.71, "polarisation_of_plasmon_and_onset": "along c", "lowest_plasmon_eV": 11.58, "interband_onset_eV": null, "reflectance_percent": {"450 nm": 54, "550 nm": 55, "633 nm": 58, "650 nm": 57}, "permittivity_at_633_nm": {"ε1": -0.68, "ε2": 25}, "dip_in_reflectance": {"wavelength_nm": 500, "reflectance_percent": 52}, "interband_ε2": {"0.5 eV": 56, "0.75 eV": 31, "1 eV": 24, "1.25 eV": 25, "1.5 eV": 25, "2 eV": 24, "3 eV": 16, "5 eV": 6.8}, "plasmonic_quality_−ε1/ε2_at_633_nm": 0.03, "colour_CIELAB": {"L*": 79, "a*": 3, "b*": 2, "C*": 3}, "sunlight_absorbed_by_an_opaque_piece_percent": 41, "daylight_through_a_10_nm_film_percent": 22, "width_of_hyperbolic_range_eV": 0.0, "absorption_of_a_small_sphere_in_water_um2_per_um3": {"400 to 700 nm": 14, "700 to 1350 nm": 5.2}, "mean_interband_ε2_from_800_to_2500_nm": 30}, "ground_state": {"method": "r²SCAN", "program": "dft", "energy_above_hull_meV_per_atom": 27, "magnetic_order": "none"}, "notes_on_the_results": {"notes": ["The free electrons' plasma energy is 4.29 eV (4.1 along a, 2.7 along b and 5.5 along c). The plasmon is given for light polarised along c, where the crystal conducts best. That polarisation's ε₁ first rises through zero at 1.59 eV, but with an ε₂ of 21 that is too damped to count as a plasmon. The lowest zero that is sharp, or has little loss, is the plasmon at 11.58 eV.", "For light polarised along c, the ε₂ of the transitions between bands is already over 1 at 0.3 eV, the lowest energy that is looked at, so no onset is given. A clear window, in which it stays under 1 just above the plasmon, is looked for only where the plasmon lies under 5 eV.", "At 633 nm, by axis, ε is −1.1 + 21i along a, 2.0 + 29i along b and −2.9 + 25i along c. Depending on the polarisation, it reflects 56% along a, 58% along b and 59% along c, a contrast of 4 points by the unrounded values.", "The absorption of a small sphere of it in water has no strong, clear peak between 0.5 and 5 eV, but rises to 70 μm² per μm³ by 5 eV. The sphere's plasmon needs ε₁ near −3.5 and a small ε₂.", "From 0.41 eV to 1.58 eV, ε₁ is negative for one polarisation and positive for another, and that is the widest of several such stretches. But to count as hyperbolic it has to be larger in size than ε₂ in both, and no such range is 0.05 eV wide. Within that stretch it comes nearest at 1.11 eV, where ε is −4.7 + 24i along a, 16 + 29i along b and −13 + 22i along c."]}, "run_times": {"this_property": ["r²SCAN single point with independent-particle optics (12 atoms, 324 k-points, 182 bands, k·p interpolation between the k-points): 3.0 min on 4 vCPUs (AMD EPYC)."]}}